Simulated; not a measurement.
{"formula": "Fe2TiSn", "space_group": "P4/mmm", "property": "electric field gradients and quadrupole couplings", "method": {"name": "r²SCAN", "program": "dft", "known_error": "In our tests on 74 crystals, none a known magnet or with a U, 83 quadrupole couplings lay typically 10% from the measured ones, but small ones can be far off, and in four salts with nearly degenerate d orbitals Fe's Mössbauer splittings were mostly 1.6 to 3 times too large."}, "notes": ["The gradients are for atoms at rest. Vzz is the tensor's principal value of largest size. A coupling is the size of eQVzz/h, for the isotope's tabulated quadrupole moment Q (Stone, IAEA, INDC(NDS)-0833, 2021).", "Spin–orbit coupling is left out, which can move the gradients at and beside Sn. In our tests it moved some heavy elements' by next to nothing, and Bi's in Bi₂Se₃ by over half.", "The gradients are those of the magnetic state, whose order, uneven filling of the orbitals or slight distortion can give a site a gradient or an asymmetry that the structure's symmetry forbids. Where it makes a site's atoms differ, the largest is given. An NQR line leaves out the hyperfine field of that order, which would split it.", "The remaining notes are on the crystal's structure and ground state.", "r²SCAN puts the magnetic metals Cr, Fe and Co too low in energy beside many of their compounds, so one that has been made can seem unstable, most of all where that element is among its competing phases.", "r²SCAN can give a metal moments that are too large, or that the real one lacks, and can choose the wrong order."], "caution": "Some of these results are doubtful; see the notes after them.", "structure": {"cell": {"a": 3.99, "c": 3.863}, "sites": [["Fe", "2e", 0, 0.5, 0.5], ["Ti", "1a", 0, 0, 0], ["Sn", "1c", 0.5, 0.5, 0]], "relaxed_in": "r²SCAN", "starting_structure": "a calculated one from the Open Quantum Materials Database"}, "values": {"sites": {"Fe": {"Vzz_1e21_V_per_m2": -3.79, "asymmetry": 0.36}, "Ti": {"Vzz_1e21_V_per_m2": -2.15, "asymmetry": 0.0, "Vzz_axis": "along c", "isotope": "49Ti", "quadrupole_coupling_size_MHz": 12.8, "highest_NQR_line_MHz": 2.75}, "Sn": {"Vzz_1e21_V_per_m2": 9.8, "asymmetry": 0.0}}}, "ground_state": {"method": "r²SCAN", "program": "dft", "energy_above_hull_meV_per_atom": 106, "magnetic_order": "ferrimagnetic"}, "notes_on_the_results": {"notes": ["At Fe and Sn, a coarser mesh of k-points may change the gradient by up to a quarter, or by 0.04 × 10²¹ V/m² where it is small.", "The remaining notes are on the crystal's structure and ground state.", "The crystal's relaxation moved far from the starting structure.", "Another structure of this formula, a measured one (COD 1523643) in space group Fm-3m, lies 37 meV per atom below the crystal."]}, "run_times": {"this_property": ["r²SCAN single point with electric field gradients, 2 runs (4 atoms, spin-polarised): 50 s (6,300 k-points) and 58 s (15,680 k-points) on 16 vCPUs (Intel Xeon)."]}}